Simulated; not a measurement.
{"formula": "HgSb2", "space_group": "I4_1/amd", "property": "Mössbauer parameters", "of": {"nucleus": "121Sb"}, "method": {"name": "r²SCAN+rVV10", "program": "dft", "known_error": "In our tests its isomer shifts missed 16 measured ones by 0.5 mm/s on average, and its quadrupole couplings missed 83 measured ones of various elements, three of them Sb's, by 10% in the median."}, "notes": ["The parameters are for atoms at rest. Velocities are for the γ ray of 37.13 keV. The coupling is eQVzz, for the ground level's tabulated quadrupole moment Q of −543 mb (Stone, IAEA, INDC(NDS)-0833, 2021).", "The isomer shift is against InSb, from the density at the nucleus by a straight line that is fitted to the measured shifts of 16 sites. In our tests that line put InSb itself at +0.47 mm/s, and not at zero. How well it ranks similar crystals hasn't been tested.", "Spin–orbit coupling is left out, which can move the gradients at and beside Hg and Sb. In our tests it moved some heavy elements' by next to nothing, and Bi's in Bi₂Se₃ by over half."], "caution": "The crystal's structure or ground state is in some doubt; see the notes after the results.", "structure": {"origin_choice": 2, "cell": {"a": 5.834, "c": 9.419}, "sites": [["Hg", "4a", 0, 0.75, 0.125], ["Sb", "8e", 0, 0.25, 0.2152]], "relaxed_in": "r²SCAN+rVV10", "starting_structure": "a calculated one from the Alexandria database"}, "values": {"sites": {"Sb": {"isomer_shift_mm_per_s": -2.61, "quadrupole_coupling_mm_per_s": 4.93, "Vzz_1e21_V_per_m2": -11.2, "asymmetry": 0.32, "Vzz_axis": "at right angles to c"}}}, "ground_state": {"method": "r²SCAN+rVV10", "program": "dft", "energy_above_hull_meV_per_atom": 129, "magnetic_order": "none"}, "notes_on_the_results": {"notes": ["By Löwdin's projections, Sb's valence shell holds 1.84 s and 3.44 p electrons, of which the p orbital along the axis of Vzz holds 1.33 electrons, and the two across it 1.05 each on average. These counts move charge from anions to cations, so they compare only between sites with like neighbours, and to about 0.03 electron. In our tests such counts followed large changes of a gradient, but not always those of about 10%. In a few test crystals an s electron was worth about −19 mm/s of shift, and a p electron +1.", "The remaining notes are on the crystal's structure and ground state.", "Another structure of this formula, one from Alexandria in space group P-3m1, lies 87 meV per atom below the crystal."]}, "run_times": {"this_property": ["r²SCAN+rVV10 single point with electric field gradients (6 atoms, 2,400 k-points): 18 s on 16 vCPUs (Intel Xeon).", "r²SCAN+rVV10 single point with electric field gradients (6 atoms, 1,152 k-points): 26 s on 4 vCPUs (Intel Xeon).", "r²SCAN+rVV10 single point (6 atoms, 600 k-points): 18 s on 4 vCPUs (Intel Xeon).", "Together these used 7.7 vCPU-minutes."]}}